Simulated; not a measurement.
{"formula": "C10H14Cl4", "space_group": "P2_1", "property": "effective masses", "method": {"name": "r²SCAN+rVV10 without spin–orbit coupling or phonons, as the bare bands' conductivity masses, averaged over each edge's carriers at 300 K", "program": "The DFT code and BoltzTraP2 26.3.1"}, "notes": ["A carrier's mass is the harmonic mean over directions.", "The distance to the next band is the least at one k-point, among the states within 0.1 eV of the edge.", "A density-of-states mass gives the effective density of states at 300 K, and can lie under the conductivity mass where a band isn't parabolic.", "Values are capped at 50 mₑ. A heavier mass is only rough, and the interpolation's noise can make it far too light.", "Coordinates of k are in the reciprocal axes of the conventional cell.", "The remaining notes are on the crystal's structure and ground state.", "In a crystal of molecules, the gap in r²SCAN+rVV10 was typically 35 to 45% narrower than by G₀W₀ in our tests."], "caution": "Some of these results are doubtful; see the notes after them.", "structure": {"cell": {"a": 7.088, "b": 7.828, "c": 10.845, "beta": 103.98}, "sites": [["C", "2a", 0.0155, -0.0119, 0.173], ["C", "2a", 0.0779, 0.7311, 0.7061], ["C", "2a", 0.0809, 0.5384, 0.7216], ["C", "2a", 0.1269, 0.3063, 0.3275], ["C", "2a", 0.1263, 0.5, 0.3309], ["C", "2a", 0.2255, 0.0553, 0.1932], ["C", "2a", 0.2335, 0.2455, 0.2281], ["C", "2a", 0.2882, 0.0259, 0.0714], ["C", "2a", 0.3525, 0.1431, 0.0033], ["C", "2a", 0.3549, 0.9424, 0.2961], ["H", "2a", 0.0052, 0.4774, 0.6327], ["H", "2a", 0.0123, 0.8498, 0.1593], ["H", "2a", 0.0519, 0.5481, 0.2371], ["H", "2a", 0.0517, 0.5479, 0.4006], ["H", "2a", 0.1534, 0.7913, 0.7954], ["H", "2a", 0.1659, 0.3174, 0.1423], ["H", "2a", 0.2302, 0.4917, 0.7445], ["H", "2a", 0.2753, 0.5478, 0.355], ["H", "2a", 0.2701, 0.8953, 0.036], ["H", "2a", 0.2978, 0.9301, 0.3802], ["H", "2a", 0.3685, 0.815, 0.2582], ["H", "2a", 0.3846, 0.2878, 0.2574], ["H", "2a", 0.3768, 0.2768, 0.0272], ["H", "2a", 0.4996, 0.9982, 0.3264], ["Cl", "2a", 0.1379, 0.5688, 0.9766], ["Cl", "2a", 0.2202, 0.7915, 0.5963], ["Cl", "2a", 0.2549, 0.2346, 0.4869], ["Cl", "2a", 0.3948, 0.094, 0.8557]], "relaxed_in": "r²SCAN+rVV10", "starting_structure": "a measured one from the Crystallography Open Database"}, "values": {"electron_mass_mₑ": 4.3, "electron_masses_by_direction_mₑ": {"along a": 2.1, "along b": 6.0, "normal to the ab plane": 22}, "electron_density_of_states_mass_mₑ": 6.7, "effective_density_of_conduction_states_at_300_K_per_cm3": 4.4e+20, "conduction_bottom_at": "near k = (0, 0.33, 0)", "distance_to_the_next_conduction_band_eV": 0.0, "hole_mass_mₑ": 33, "hole_masses_by_direction_mₑ": {"along a": 15, "along b": 45, "normal to the ab plane": "over 50"}, "hole_density_of_states_mass_mₑ": 22, "effective_density_of_valence_states_at_300_K_per_cm3": 2.6e+21, "valence_top_at": "near k = (0, 0.33, 0)", "distance_to_the_next_valence_band_eV": 0.0}, "ground_state": {"method": "r²SCAN+rVV10", "program": "dft", "energy_above_hull_meV_per_atom": 111, "magnetic_order": "none"}, "notes_on_the_results": {"notes": ["Holes, whose edge lies at a point near k = (0, 0.33, 0): 14.9 mₑ along a, 44.8 along b and 480 normal to the ab plane, with a harmonic mean of 32.8. Their density-of-states mass, with all bands and valleys, is 21.9 mₑ. Two bands meet at the edge, to within 5 meV.", "A check of the slopes at some points suggests that the interpolation makes the holes about 7% too light.", "The remaining notes are on the crystal's structure and ground state.", "Its volume ends 7% smaller than in the measured structure from which it began. The calculation leaves out thermal and zero-point expansion."], "on_the_method": {"known_error": "We have no test on crystals of molecules or on bands as narrow as its electrons' and holes', whose masses depend strongly on the functional, and whose real carriers often hop as small polarons."}}, "run_times": {"this_property": ["r²SCAN+rVV10 single point with band energies, 6 runs (56 atoms, 24 k-points): from 9 s (bands at 2 k-points) to 94 s (bands at 320 k-points) on 16 vCPUs (AMD EPYC), summing to 5.0 min.", "BoltzTraP2, band interpolation and Boltzmann transport (56 atoms, 6 bands, 327 irreducible k-points): 4 s on 4 vCPUs (AMD EPYC).", "Together these used 80 vCPU-minutes."]}}